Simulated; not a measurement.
{"formula": "MnCu8Zn6", "space_group": "R-3", "property": "plasma frequency and Fermi velocity", "method": {"name": "r²SCAN", "program": "The DFT code and BoltzTraP2 26.3.1", "known_error": "In our tests on 28 metals, its plasma frequencies missed the measured ones by 13% in the median and were mostly too high, most of all in the magnets Fe and FeSn, at 1.7 and 2.6 times the measured."}, "notes": ["BoltzTraP2 interpolated the bands from 4075 irreducible k-points. The sums over the Fermi surface are at 300 K, without spin–orbit coupling. The plasma frequency is Drude's, unscreened. All electrons are taken to have one mean free path λ, which isn't calculated. Correlations that make electrons heavier are left out.", "These are the figures of the magnetic order that is given, and can change much with that order.", "The remaining notes are on the crystal's structure and ground state.", "r²SCAN can give a metal moments that are too large, or that the real one lacks, and can choose the wrong order."], "caution": "The crystal's structure or ground state is in some doubt; see the notes after the results.", "values": {"plasma_frequency_eV": 5.99, "rms_fermi_velocity_1e5_m_per_s": 7.8, "resistivity_times_mean_free_path_1e-16_ohm_m2": 11.3, "lowest_plasma_frequency_eV": 5.52, "highest_plasma_frequency_eV": 6.21, "resistivity_times_mean_free_path_along_best_axis_1e-16_ohm_m2": 10.6, "resistivity_times_mean_free_path_along_worst_axis_1e-16_ohm_m2": 13.3, "spin_polarisation_of_current_percent": 15}, "structure": {"cell": {"a": 6.438, "c": 15.952}, "sites": [["Mn", "3a", 0, 0, 0], ["Cu", "6c", 0, 0, 0.4199], ["Cu", "18f", 0.0509, 0.2566, 0.1319], ["Zn", "18f", 0.0063, 0.7673, 0.7151]], "relaxed_in": "r²SCAN", "starting_structure": "a calculated one from the Alexandria database"}, "ground_state": {"method": "r²SCAN", "program": "dft", "energy_above_hull_meV_per_atom": 80, "magnetic_order": "ferromagnetic", "kind_of_order_is_decided_in_this_method": false}, "notes_on_the_results": {"notes": ["The plasma frequency is 6.21 eV in the ab plane and 5.52 along c, with a root mean square of 5.99.", "The resistivity times λ is 10.6 × 10⁻¹⁶ Ω m² in the ab plane and 13.3 along c, with a harmonic mean of 11.3.", "The mean plasma frequency is 4.54 eV for the majority spin and 3.90 eV for the minority spin, which add in squares. In these sums the two spins have 0.14 and 0.14 states per eV and atom, with root-mean-square velocities of 8.38 and 7.17 × 10⁵ m/s. With one relaxation time, the current's spin polarisation is 15%, in favour of the majority spin.", "The remaining notes are on the crystal's structure and ground state.", "The magnetic order is undecided, since the lowest states are too close to rank with confidence."]}, "run_times": {"this_property": ["r²SCAN single point with band energies, 24 runs (15 atoms, 8×8×8 k-mesh, spin-polarised): from 44 s (bands at 232 k-points) to 2.6 min (bands at 340 k-points) on 16 vCPUs, summing to 35 min.", "BoltzTraP2, band interpolation and Boltzmann transport, 4 runs (15 atoms, 15 bands): from 20 s (60 irreducible k-points) to 37 s (1,342 irreducible k-points) on 4 vCPUs (Intel Xeon), summing to 1.9 min.", "BoltzTraP2, band interpolation and Boltzmann transport (15 atoms, 15 bands, 4,075 irreducible k-points): 3.1 min on 32 vCPUs (AMD EPYC).", "Together these used 11 vCPU-hours."]}}